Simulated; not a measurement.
{"formula": "La3Ga2Al4", "space_group": "C2/m", "property": "Bader charges", "method": {"name": "r²SCAN, with Bader's analysis of the density", "program": "our DFT code", "known_error": "In our tests on over 100 crystals, our DFT code's and VASP's mean charges of an element differed by 0.01 e in the median, and by about 0.3 e at most, in perchlorates, where our DFT code's match a calculation with all the electrons."}, "notes": ["Sites are numbered by element in the order of the structure's list, and are given only where an element's atoms differ by 0.05 e or more.", "A Bader charge is not an oxidation state: in a salt it's usually smaller, and in an alloy it also counts how the atoms share the space.", "Our own script averages the atoms' charges, and gives any maximum of the density on a bond between two like atoms of a non-metal or metalloid to those atoms.", "Electrons between the atoms, as in an electride, count as an atom's unless the density has a maximum there."], "values": {"mean_charges_e": {"La": 1.42, "Ga": -1.98, "Al": -0.07}, "charges_of_unlike_sites_e": {"Al1": 0.14, "Al2": -0.29}, "mean_basin_volumes_Å3": {"La": 24.9, "Ga": 32.0, "Al": 21.7}}, "structure": {"cell": {"a": 11.783, "b": 4.39, "c": 8.843, "beta": 99.65}, "sites": [["La", "2a", 0, 0, 0], ["La", "4i", 0.3325, 0, 0.3349], ["Ga", "4i", 0.3887, 0, 0.7213], ["Al", "4i", 0.0538, 0, 0.385], ["Al", "4i", 0.2761, 0, 0.9398]], "relaxed_in": "r²SCAN", "starting_structure": "a calculated one from the Alexandria database"}, "ground_state": {"method": "r²SCAN", "program": "our DFT code", "energy_above_hull_meV_per_atom": 12, "magnetic_order": "none"}, "run_times": {"this_property": ["Our DFT code, r²SCAN single point with Bader charges (9 atoms, 432 k-points): 14 s on 16 vCPUs (AMD EPYC)."]}}